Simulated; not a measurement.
{"formula": "CuCr4O12", "space_group": "C2", "property": "magnetic ground state among collinear orders", "method": {"name": "r²SCAN+U (U = 1 eV on Cr)", "program": "dft", "known_error": "On oxides and halides with a U in our tests, it told rightly whether a magnet has a net moment or is an antiferromagnet in 158 of 184, missed measured ordered moments by 0.3 μB on average, and gave an order to 10 of 11 that really have none. Its competing phases and elements may have used one too. Put on one zero, their energies agreed within 0.13 meV per atom in nine of ten, but about one magnetic run in fifty ended in another state."}, "notes": ["The moments are spins alone, and a site's is that within a sphere whose radius is about 0.4 of its atom's shortest bond.", "A label such as Cr1 counts that element's sites, in the structure's order.", "The polarisation is averaged over about 0.1 eV.", "r²SCAN binds monovalent Cu in oxides too weakly against divalent Cu and the metal, by about 0.1 eV for each Cu atom in our test against measurement. So it makes Cu₂O unstable against CuO and Cu, though the real one is stable."], "caution": "Some of these results are doubtful; see the notes after them.", "structure": {"cell": {"a": 9.85, "b": 8.849, "c": 5.669, "beta": 109.25}, "sites": [["Cu", "2a", 0, 0.005, 0], ["Cr", "4c", 0.2045, 0.4965, 0.4932], ["Cr", "4c", 0.2064, 0.6859, 0.9839], ["O", "4c", 0.1223, 0.1754, 0.9444], ["O", "4c", 0.1248, 0.9945, 0.3775], ["O", "4c", 0.1346, 0.5806, 0.7042], ["O", "4c", 0.1425, 0.8563, 0.9466], ["O", "4c", 0.1493, 0.3288, 0.4512], ["O", "4c", 0.1516, 0.5915, 0.2114]], "relaxed_in": "r²SCAN+U (U = 1 eV on Cr)", "starting_structure": "a calculated one from the Alexandria database"}, "values": {"magnetic_order": "ferrimagnetic", "kind_of_order_is_decided_in_this_method": true, "net_moment_μB_per_formula_unit": 1.0, "magnetisation_T": 0.05, "site_moments_μB": {"Cu": -0.43, "Cr1": 0.1, "Cr2": 0.59, "O1": -0.11, "O2": -0.03, "O4": -0.08}, "spin_polarisation_at_fermi_level_percent": 100, "whole_band_gap_of_the_insulating_spin_eV": 1.89, "list_of_orders": [{"order": "the ground state's order (spins opposed in all of the Cr2–Cu pairs at 3.28 Å, all at 3.50 Å, none of the Cr2–Cr2 pairs at 4.13 Å and none at 5.65 Å)", "energy_meV_per_magnetic_atom": 0}, {"order": "spins opposed in all of the Cr2–Cu pairs at 3.28 Å, all at 3.50 Å, none of the Cr2–Cr2 pairs at 4.13 Å and all at 5.65 Å", "energy_meV_per_magnetic_atom": 6.2}, {"order": "spins opposed in all of the Cr2–Cu pairs at 3.28 Å, none at 3.50 Å, none of the Cr2–Cr2 pairs at 4.13 Å and none at 5.65 Å", "energy_meV_per_magnetic_atom": 17.3}]}, "ground_state": {"method": "r²SCAN+U", "program": "dft", "energy_above_hull_meV_per_atom": 93}, "notes_on_the_results": {"notes": ["By their coarse meshes of k-points, the list's energies can be several meV off.", "Spins are opposed in all of the Cr2–Cu pairs at 3.28 Å and in all at 3.50 Å. The pairs that O bridges at over 140° are Cr–O–Cu at 3.50 Å (148°), all opposed.", "This is the lowest state found from 19 collinear starts. The list's distances and energies, per magnetic atom, are from rougher runs with fewer k-points, on the structure relaxed from parallel spins. Some spins of a parallel start turned over by themselves, so there is no relaxed parallel state to compare with. The list leaves out further states, from +18.8 up. The atoms that count as magnetic here are all of the Cu and half of the Cr.", "The electrons with a U may settle in several states, and this is the lowest that a search found in this cell.", "It is a half-metal, with its gap in the minority spin.", "The crystal comes out as a metal with its U, which suits insulators: a U favours moments, and an order of charges or orbitals that would open a gap can be missed."]}}